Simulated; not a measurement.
{"step": "CHNH2* → NH2* + CH*", "face": "C54-TiSi₂(111)", "about": "Part of a network of reactions for the thermal atomic layer deposition of TiSi2 on itself. The slab was cut from the crystal at rev-vdW-DF2's lattice (a = 4.805, b = 8.267, c = 8.541 Å), and is 6.9 Å thick, with its lowest 42% of atoms held and Si outermost. In rev-vdW-DF2 it had the lowest surface energy of 26 endings of 9 low-index faces that aren't polar, each in its smallest cell, at chemical potentials midway between those of the film's equilibria with its two neighbouring solids. In rev-vdW-DF2's tests of this slab with Cl, CO and an adatom, a finer k-mesh than the energies' moved an energy of adsorption by up to 0.01 eV (1.1%), a wider cell (where the site was the same) by 0.006 eV (0.5%), and more held layers by 0.04 eV (3.5%), where the percentages are of those energies' mean size. The film is taken to be this form of the crystal, though it may grow in another, or be amorphous.", "method": "Plane-wave PAW DFT in our DFT code. rev-vdW-DF2 made the structures and vibrations, from starts that learned potentials proposed, and r²SCAN+rVV10, optB88-vdW and RPBE are single points on those structures. optB88-vdW is close kin to rev-vdW-DF2, so their agreement shows little, and RPBE has no dispersion, so it binds large fragments too weakly. A star marks what is adsorbed. Each fragment is alone in its cell on a clean face, where a film that grows is crowded and rough. Energies are electronic, with no zero-point energy unless they say so. The slab is Ti24Si48, with its lowest 30 atoms held, in a cell of 1.36 nm² by 22.5 Å, with a dipole correction. Its k-mesh is 2×2 shifted for structures and 3×3 for energies, which are extrapolated from a Gaussian smearing of 0.2 eV. Each energy had a search for lower electronic states. rev-vdW-DF2's also tested for a magnet, and the other methods have spin only where it found one. Wavenumbers are with the slab held still, so by the reduced mass the stretch of a bond to one of its atoms is too low, by up to about half where that atom is much the lighter. Reactants and products are each at their lowest found, and apart, from runs that aren't among those timed here. Atoms count as bonded within 1.22 times the sum of their covalent radii plus 0.1 Å, and hollows of different stacking aren't told apart.", "search": "The learned potential PET-MAD began 18 scans and 40 guesses with the bonds half made, and refined the lowest, which it also tried at 24 other places. Another learned potential climbed from 32 copies of the lowest tops. DFT tried 4 of the lowest paths, and a lower one may exist. Moves between sites and conformers are taken to be faster than the step. One calculator jumped between all these structures, which is the likely cause of any warning on its trajectory's energy.", "known_errors": ["Against 15 barriers of small molecules on Ru, Rh, Ir and NiAl, derived from measurements (three are those of functionals that match molecular beams, one of them RPBE), the mean absolute error was 0.41 eV (46% of the mean size) in rev-vdW-DF2, 0.50 (55%) in r²SCAN+rVV10, 0.35 (39%) in optB88-vdW and 0.16 (18%) in RPBE. On average rev-vdW-DF2 put the 7 from the gas 0.56 eV (77%) too low, the 5 splittings on the surface 0.29 eV (31%) too low and the 3 recombinations 0.28 eV (22%) too high. In rev-vdW-DF2, 29 differences between them of over 0.2 eV (0.87 on average) were 58% off, and 86% had the right sign. So rev-vdW-DF2 missed our pass mark (0.2 eV and 25%, with differences under 50% off and 85% right in sign). RPBE met it. Trends between faces are barely tested. No measured case had a halogen, a precursor or a large ligand, or was on Mo or a silicide.", "A random 162 steps were searched again on PET-MAD alone, about three times as hard and from another seed. In rev-vdW-DF2 its top was over 0.1 eV lower (about 14% of a typical barrier) in 24, and that much higher in 11. Only 10 of the lower ones were converged saddles that lead to the products, and those were at most 0.5 eV lower.", "As a test of the program alone, VASP made r²SCAN+rVV10 single points on the same structures for 1099 steps of smaller fragments without spin. Its barriers differed from our DFT code's by a mean 0.004 eV (0.6% of their mean size), and by at most 0.03."], "outcome": "The top is a saddle that was converged on DFT's forces, with a negative curvature along its mode. DFT relaxations from its two sides gave the structures before and after it. Those could stop at 0.05 eV/Å, so either may be a shelf and no true minimum.", "top_above_the_reactants_eV": {"rev-vdW-DF2": 1.07, "r²SCAN+rVV10": 1.1, "optB88-vdW": 1.01, "RPBE": 1.13, "range": "0.12 eV, 11% of their mean size (0.09 eV without RPBE)"}, "reaction_energy_eV": {"rev-vdW-DF2": -0.87, "r²SCAN+rVV10": -0.97, "optB88-vdW": -0.86, "RPBE": -0.79, "range": "0.18 eV, 21% of their mean size (0.11 eV without RPBE)", "signs": "agree"}, "rates": {"about": "By transition-state theory, at kT/h over the highest in free energy of the top and the two sides, with no tunnelling, diffusion or count of equivalent paths. Where two fragments meet, a constant is per site, and is to be multiplied by both coverages. The adsorbate's atoms vibrate harmonically on a rigid slab, with imaginary modes and those under 50 cm⁻¹ raised to that, which understates the entropy of what is loosely bound.", "°C": [200, 300, 400], "forward": {"rev-vdW-DF2_zero_point_change_to_the_top_eV": -0.1, "rev-vdW-DF2_prefactor_over_the_top_at_300_°C_per_s": "5.7e+12", "log10_rate_constant_per_s": {"rev-vdW-DF2": [2.4, 4.2, 5.5], "r²SCAN+rVV10": [2.0, 3.9, 5.3], "optB88-vdW": [2.9, 4.7, 5.9], "RPBE": [1.6, 3.6, 5.0], "range": [1.3, 1.1, 0.9], "range_without_RPBE": [0.9, 0.8, 0.6]}}, "backward": {"rev-vdW-DF2_zero_point_change_to_the_top_eV": -0.01, "rev-vdW-DF2_prefactor_over_the_top_at_300_°C_per_s": "5.6e+12", "log10_rate_constant_per_s": {"rev-vdW-DF2": [-7.7, -4.2, -1.6], "r²SCAN+rVV10": [-9.2, -5.4, -2.6], "optB88-vdW": [-7.2, -3.7, -1.2], "RPBE": [-7.6, -4.1, -1.5], "range": [2.0, 1.7, 1.4], "range_without_RPBE": [2.0, 1.7, 1.4]}}}, "in_rev-vdW-DF2": {"apart": {"CHNH2*": "C to 1 Si and 1 Ti; N to 1 Ti", "CH*": "C to 2 Si and 2 Ti", "NH2*": "N to 1 Si and 1 Ti"}, "along_the_path": {"before": {"eV_against_the_top_on_the_structures_mesh": -0.86, "parting_C1–N3_Å": 1.51, "bonded": "C to 1 Si and 1 Ti; N to 1 Si"}, "top": {"eV_against_the_top_on_the_structures_mesh": 0.0, "parting_C1–N3_Å": 2.03, "bonded": "C to 1 Si and 1 Ti; N to 1 Si and 1 Ti"}, "after": {"eV_against_the_top_on_the_structures_mesh": -1.31, "parting_C1–N3_Å": 3.35, "bonded": "C to 2 Si and 2 Ti; N to 1 Si and 1 Ti"}}, "at_the_top": {"bonds_to_the_slab_Å": {"C1–Si(s)": [1.82], "C1–Ti(s)": [2.06], "N3–Si(s)": [1.91], "N3–Ti(s)": [2.44]}, "own_bonds_Å": {"C1–H2": 1.09, "N3–H4": 1.03, "N3–H5": 1.03}, "bader_charge_e": -1.49, "bader_charges_e": {"C1": -1.08, "H2": 0.07, "N3": -1.25, "H4": 0.38, "H5": 0.39}, "work_function_eV": {"clean": 4.68, "with_it": 4.19}, "d_band_centre_of_the_bonded_atoms_when_clean_eV": 1.13, "largest_move_of_a_slab_atom_Å": 0.47, "wavenumbers_cm-1": "437i 198 218 405 481 575 622 677 773 824 857 1476 3068 3307 3414", "structure_Å": "C1 0.00 0.00 0.88; H2 -0.21 0.43 1.86; N3 1.98 -0.41 1.06; H4 2.42 0.32 1.63; H5 1.76 -1.23 1.65; Ti(s) 0.89 0.54 -0.89; Si(s) -0.65 -1.53 0.14; Si(s) 2.86 -0.98 -0.53"}}, "run_times": ["a search for a fragment's poses with the learned potential PET-MAD (77 atoms): 172 s on 16 vCPUs (AMD EPYC).", "a search for a step's saddles with the learned potential PET-MAD (77 atoms): 802 s on 16 vCPUs (AMD EPYC).", "rev-vdW-DF2 search for a saddle and its ends in our DFT code, with the learned potential PET-MAD choosing the steps, 2 runs (77 atoms): 510 to 678 s each on 16 vCPUs (AMD EPYC).", "rev-vdW-DF2 relaxation of a slab in our DFT code (72 atoms): 25 s on 16 vCPUs (AMD EPYC).", "rev-vdW-DF2 single point on a slab in our DFT code, with a search for lower electronic states, 3 runs (72 to 77 atoms): 15 to 252 s each on 16 vCPUs (AMD EPYC).", "r²SCAN+rVV10 single point on a slab in our DFT code, with a search for lower electronic states, 2 runs (72 to 77 atoms): 68 to 134 s each on 16 vCPUs (AMD EPYC).", "optB88-vdW single point on a slab in our DFT code, with a search for lower electronic states, 2 runs (72 to 77 atoms): 23 to 44 s each on 16 vCPUs (AMD EPYC).", "RPBE single point on a slab in our DFT code, with a search for lower electronic states, 2 runs (72 to 77 atoms): 31 to 49 s each on 16 vCPUs (AMD EPYC).", "searches for saddles and their ends with a learned potential, and not DFT (77 atoms): 8 s on one shared H100.", "rev-vdW-DF2 force constants of an adsorbate by finite differences in our DFT code (77 atoms): 440 s on 16 vCPUs (AMD EPYC)."]}